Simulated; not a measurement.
{"formula": "Bi2WO4(TeO3)2", "space_group": "C2/c", "property": "one free layer's structure and bands, and the energy to peel it off the crystal", "method": {"name": "r²SCAN+rVV10, with HSE06 for the gap that is marked so", "program": "dft", "known_error": "In our tests its exfoliation energies lay within the wide scatter of measurements for three crystals and 35% under the one measurement for a fourth, the gaps of 11 monolayers were on average a fifth narrower than tunnelling spectra give on a substrate (which itself narrows them), and the ionisation energies of three dichalcogenides were within 0.15 eV of the usual values on a substrate, so that with the narrow gaps their affinities came out 0.4 to 0.6 eV too large, while wide-gap BN's ionisation energy was 1.5 eV too small. Those tests were all without HSE06."}, "notes": ["X lies along the layer's a, and Y along its b.", "The layer's other figures leave out spin–orbit coupling.", "The layer was relaxed with about 14 Å of vacuum between its images, keeping its symmetry, and wasn't tested for distortions or unstable vibrations. Its cell is converged to about 0.3% by its stress, with any steps made between relaxations in fixed cells.", "The space group and the ground state are the bulk crystal's, as are the sizes of the errors in the later notes, though their warnings about the method hold for the layer too.", "The remaining notes are on the crystal's structure and ground state.", "Without spin–orbit coupling, a wide gap in r²SCAN+rVV10 of an oxide of Bi is typically within about 10% of the measured edge of absorption.", "With spin–orbit coupling a gap in r²SCAN+rVV10 is usually too narrow, so it needn't be nearer the real one than the gap without."], "caution": "Some of these results are doubtful; see the notes after them.", "structure": {"free_layer": {"layer_group_in_its_standard_setting": "p2/b11", "cell": {"a": 5.59, "b": 12.204, "gamma": 90.0}, "columns": ["element", "x", "y", "height_Å"], "atoms": [["Bi", 0.2288, 0.0451, -1.153], ["Bi", 0.7712, 0.5451, -1.153], ["Bi", 0.2288, 0.4549, 1.153], ["Bi", 0.7712, 0.9549, 1.153], ["W", 0.1933, 0.75, 0.0], ["W", 0.8067, 0.25, 0.0], ["Te", 0.2549, 0.357, -2.38], ["Te", 0.7451, 0.857, -2.38], ["Te", 0.2549, 0.143, 2.38], ["Te", 0.7451, 0.643, 2.38], ["O", 0.0057, 0.9501, -2.672], ["O", 0.9943, 0.4501, -2.672], ["O", 0.1055, 0.2427, -1.442], ["O", 0.8945, 0.7427, -1.442], ["O", 0.3891, 0.7425, -1.363], ["O", 0.6109, 0.2425, -1.363], ["O", 0.3932, 0.4384, -0.975], ["O", 0.6068, 0.9384, -0.975], ["O", 0.0968, 0.5987, 0.0], ["O", 0.0968, 0.9013, 0.0], ["O", 0.9032, 0.0987, 0.0], ["O", 0.9032, 0.4013, 0.0], ["O", 0.3932, 0.0616, 0.975], ["O", 0.6068, 0.5616, 0.975], ["O", 0.3891, 0.7575, 1.363], ["O", 0.6109, 0.2575, 1.363], ["O", 0.1055, 0.2573, 1.442], ["O", 0.8945, 0.7573, 1.442], ["O", 0.0057, 0.5499, 2.672], ["O", 0.9943, 0.0499, 2.672]], "relaxed_in": "r²SCAN+rVV10"}, "bulk_crystal": {"cell": {"a": 12.478, "b": 5.584, "c": 12.224, "beta": 91.19}, "sites": [["Bi", "8f", 0.0921, 0.2443, 0.0463], ["W", "4e", 0, 0.8142, 0.25], ["Te", "8f", 0.1928, 0.2682, 0.3581], ["O", "8f", 0.0021, 0.0961, 0.8998], ["O", "8f", 0.0761, 0.3942, 0.4383], ["O", "8f", 0.1101, 0.3849, 0.7409], ["O", "8f", 0.1156, 0.1096, 0.2453], ["O", "8f", 0.2186, -0.0024, 0.4499]], "relaxed_in": "r²SCAN+rVV10", "starting_structure": "a calculated one from the Materials Project"}}, "values": {"exfoliation_energy_meV_per_Å2": 53.6, "exfoliation_energy_meV_per_atom": 122, "layer_band_gap_eV": 3.48, "layer_gap_is_direct": null, "layer_least_direct_gap_eV": 3.56, "layer_least_direct_gap_at": "X", "layer_band_gap_hse06_eV": 4.2, "layer_band_gap_with_spin_orbit_eV": 3.22, "layer_ionisation_energy_eV": 6.15, "layer_electron_affinity_eV": 2.67, "layer_magnetic_order": "none", "layer_thickness_between_outermost_nuclei_Å": 5.34, "layer_strain_when_freed_percent": {"least": -0.2, "greatest": 0.1}, "layer_spacing_in_the_crystal_Å": 6.24, "shortest_contact_between_layers_Å": 2.75}, "ground_state": {"method": "r²SCAN+rVV10", "program": "dft", "energy_above_hull_meV_per_atom": 0, "magnetic_order": "none"}, "notes_on_the_results": {"notes": ["The layer's gap comes out indirect, with its valence top at X and its conduction bottom at Γ, but by under 0.1 eV, too little for the method to settle.", "In HSE06, by the DFT code, at the same positions and without spin–orbit coupling, the layer's gap is 4.20 eV, indirect by 0.16 eV. The crystal's gap in HSE06 is 3.92 eV.", "In the DFT code's r²SCAN+rVV10, the layer's gap is 3.22 eV with spin–orbit coupling and 3.48 eV without. The edges weren't searched for, so the gap with it may be narrower.", "The shortest contact between the crystal's layers is Bi–O, which may be partly a chemical bond, unlike those in the van der Waals crystals of our tests.", "The remaining notes are on the crystal's structure and ground state.", "The ground state's band edges weren't searched for again with spin–orbit coupling, so its gap with that may be too wide."]}, "run_times": {"this_property": ["r²SCAN+rVV10 single point, 15 runs (30 atoms): from 10 s to 20 s (both of those: 40 k-points) on 16 vCPUs (AMD EPYC), summing to 3.7 min.", "r²SCAN+rVV10 single point (30 atoms, 6 k-points, cell with vacuum): 27 s on 4 vCPUs (AMD EPYC).", "r²SCAN+rVV10 relaxation in a fixed cell, 4 runs (30 atoms, 8 k-points, cell with vacuum): from 17 s (7 steps) to 41 s (8 steps) on 16 vCPUs (AMD EPYC), summing to 1.8 min.", "r²SCAN+rVV10 single point with band energies, 4 runs (30 atoms, 8 k-points, cell with vacuum): from 20 s to 36 s (both of those: bands at 30 k-points) on 16 vCPUs (AMD EPYC), summing to 1.9 min.", "HSE06 single point with band energies (30 atoms, 4 k-points, bands at 3 k-points, cell with vacuum): 46 s on 32 vCPUs (AMD EPYC).", "HSE06 single point with band energies (30 atoms, 24 k-points, bands at 1 k-point): 44 s on 16 vCPUs (AMD EPYC).", "r²SCAN+rVV10+SOC single point with band energies (30 atoms, 6 k-points, bands at 13 k-points, cell with vacuum): 76 s on 16 vCPUs (AMD EPYC).", "Together these used 3.0 vCPU-hours."]}}